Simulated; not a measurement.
{"formula": "La6PtAs2", "space_group": "P-62m", "property": "magnetic ground state among collinear orders", "method": {"name": "r²SCAN+rVV10", "program": "dft", "known_error": "On metals with no moment on V to Ni or in an f shell in our tests, it told rightly whether a magnet has a net moment or is an antiferromagnet in 4 of 7, gave moments to 7 of 18 that have no magnetic order, and made weak magnets' moments several times too large. Its competing phases and elements may have used any of our builds. Put on one zero, their energies agreed within 0.13 meV per atom in nine of ten, but about one magnetic run in fifty ended in another state."}, "notes": ["The moments are spins alone, and a site's is that within a sphere whose radius is about 0.4 of its atom's shortest bond.", "A label such as La1 counts that element's sites, in the structure's order.", "The values with spin–orbit coupling rest on a further run, with no atom moved and the spins started along c. All the others leave it out."], "caution": "Some of these results are doubtful; see the notes after them.", "values": {"magnetic_order": "ferrimagnetic", "kind_of_order_is_decided_in_this_method": false, "net_moment_μB_per_formula_unit": 0.57, "magnetisation_T": 0.026, "site_moments_μB": {"La1": [0.15, -0.16], "La2": [0.1, -0.01]}, "spin_polarisation_at_fermi_level_percent": -4, "with_spin_orbit": {"sizes_of_spin_moments_μB": {"La": {"from": 0.01, "to": 0.16}}, "net_spin_moment_μB_per_formula_unit": 0.58}, "without_it_on_the_same_k_points": {"sizes_of_spin_moments_μB": {"La": {"from": 0.01, "to": 0.16}}, "net_spin_moment_μB_per_formula_unit": 0.57}, "list_of_orders": [{"order": "parallel spins on La1 with the smaller La1 and La2 opposed (0.2 μB on only 1/3 of the La)", "energy_meV_per_magnetic_atom": -7.4}, {"order": "parallel spins", "energy_meV_per_magnetic_atom": 0}, {"order": "no moments", "energy_meV_per_magnetic_atom": 15.1}]}, "structure": {"cell": {"a": 8.427, "c": 4.138}, "sites": [["La", "3f", 0.4204, 0, 0], ["La", "3g", 0.7452, 0, 0.5], ["Pt", "1a", 0, 0, 0], ["As", "2d", "1/3", "2/3", 0.5]], "relaxed_in": "r²SCAN+rVV10", "starting_structure": "a calculated one from the Alexandria database"}, "ground_state": {"method": "r²SCAN+rVV10", "program": "dft", "energy_above_hull_meV_per_atom": 68}, "notes_on_the_results": {"notes": ["By their coarse meshes of k-points, the list's energies can be several meV off.", "The polarisation is averaged over about 0.1 eV, and is negative since it favours the minority spin.", "The magnetic order is undecided, since most of the net moment is that of La spins, alone or in chains or layers, on which the other spins' couplings largely cancel, and no order was obtained that differs only in that these alternate. The values are for the one that ends lowest. Spins are opposed in all of the La1–La2 pairs at 3.43 Å and in none at 3.72 Å. DFT often gives a metal weak moments that the real one lacks, so this one's may not be real.", "This is the lowest state found from seven collinear starts. The list's distances and energies, per magnetic atom, are from rougher runs with fewer k-points, on the structure relaxed from parallel spins. With the two compared states relaxed and with the full k-points, this state lies 7.5 meV per magnetic atom below the state that is the list's zero. The atoms that count as magnetic here are 2/3 of the La.", "In its magnetic order, a distortion shifts atoms by up to 0.02 Å, which is averaged out in the structure that is given."]}}